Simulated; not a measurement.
{"series": "A molecule parts over two of the surface's atoms (the etchant: HF; the proton's relay: H₂O; the atoms to which its halves are drawn: a cation and AsH)", "what_changes": "the surface and its site", "about": "These values are gathered from the members' own records, and the series may have further members that aren't given here. A pair of members is compared in the methods that have both. The methods disagree on it if two put it in opposite orders, each by more than any stated margin, and it's otherwise too close to tell if one is within that margin. Signs are counted likewise. A percentage is null where the mean size is within the margin. Agreement between methods doesn't show that they're right.", "quantities": [{"quantity": "the adsorption energy, in eV", "methods_and_checks": ["Plane-wave PAW DFT on slabs in the DFT code, with no zero-point terms. A learned potential proposed the structures, r²SCAN+rVV10 converged them, and any other method is a single point on those. This sort of step hasn't been checked against measurements. Where 17 saddles from the same search were set against experiments, mostly for small molecules on silicon and metals, r²SCAN+rVV10's energy from the gas was off by 0.38 eV on average (70% of their mean size), and too low in 16. RPBE has no dispersion term, so can put a state that dispersion binds, as it does a large adsorbed molecule, far too high. The methods' agreement is therefore also counted without it."], "members": [{"member": "GaAs(100)-(2×2), ending in As dimers with one H each; Ga and AsH", "HSE06-D3(BJ)": -0.88, "rev-vdW-DF2": -0.83, "RPBE": -0.35, "ωB97M-V": -0.87}, {"member": "GaAs(110), with one OH on each top Ga and one H on each top As; Ga and AsH", "note": "In the surface after the step F97 lies 2.0 Å under As60, where it may not get directly from the gas.", "r²SCAN+rVV10": -1.42, "HSE06-D3(BJ)": -1.3, "rev-vdW-DF2": -1.31, "RPBE": -0.67, "ωB97M-V": -1.23}]}, {"quantity": "the reaction energy, in eV", "methods_and_checks": ["Plane-wave PAW DFT on slabs in the DFT code, with no zero-point terms. A learned potential proposed the structures, r²SCAN+rVV10 converged them, and any other method is a single point on those. This sort of step hasn't been checked against measurements. Where 17 saddles from the same search were set against experiments, mostly for small molecules on silicon and metals, r²SCAN+rVV10's energy from the gas was off by 0.38 eV on average (70% of their mean size), and too low in 16. RPBE has no dispersion term, so can put a state that dispersion binds, as it does a large adsorbed molecule, far too high. The methods' agreement is therefore also counted without it."], "members": [{"member": "GaAs(100)-(2×2), ending in As dimers with one H each; Ga and AsH", "r²SCAN+rVV10": -0.25, "HSE06-D3(BJ)": 0.08, "rev-vdW-DF2": -0.27, "RPBE": -0.09, "ωB97M-V": -0.23}, {"member": "GaAs(110), with one OH on each top Ga and one H on each top As; Ga and AsH", "note": "In the surface after the step F97 lies 2.0 Å under As60, where it may not get directly from the gas.", "r²SCAN+rVV10": -0.24, "HSE06-D3(BJ)": 0.11, "rev-vdW-DF2": -0.12, "RPBE": 0.24, "ωB97M-V": -0.14}], "agreement": {"margin": 0.03, "all methods but RPBE": {"on_each_member's_sign": {"agree": 0, "disagree": 2}, "on_each_pair's_order": {"agree": 0, "disagree": 0, "too_close_to_tell": 1}}, "all methods": {"on_each_member's_sign": {"agree": 0, "disagree": 2}, "on_each_pair's_order": {"agree": 0, "disagree": 0, "too_close_to_tell": 1}}, "HSE06-D3(BJ) against r²SCAN+rVV10": {"on_each_member's_sign": {"agree": 0, "disagree": 2}, "on_each_pair's_order": {"agree": 0, "disagree": 0, "too_close_to_tell": 1}, "mean_difference": 0.34, "mean_absolute_difference_as_percent_of_the_mean_size": 138.8, "mean_absolute_difference_in_changes_between_members_as_percent_of_their_mean_size": null}, "rev-vdW-DF2 against r²SCAN+rVV10": {"on_each_member's_sign": {"agree": 2, "disagree": 0}, "on_each_pair's_order": {"agree": 0, "disagree": 0, "too_close_to_tell": 1}, "mean_difference": 0.05, "mean_absolute_difference_as_percent_of_the_mean_size": 28.6, "mean_absolute_difference_in_changes_between_members_as_percent_of_their_mean_size": null}, "ωB97M-V against r²SCAN+rVV10": {"on_each_member's_sign": {"agree": 2, "disagree": 0}, "on_each_pair's_order": {"agree": 0, "disagree": 0, "too_close_to_tell": 1}, "mean_difference": 0.06, "mean_absolute_difference_as_percent_of_the_mean_size": 24.5, "mean_absolute_difference_in_changes_between_members_as_percent_of_their_mean_size": null}, "RPBE against r²SCAN+rVV10": {"on_each_member's_sign": {"agree": 1, "disagree": 1}, "on_each_pair's_order": {"agree": 0, "disagree": 0, "too_close_to_tell": 1}, "mean_difference": 0.32, "mean_absolute_difference_as_percent_of_the_mean_size": 130.6, "mean_absolute_difference_in_changes_between_members_as_percent_of_their_mean_size": null}}}]}